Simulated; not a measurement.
{"series": "Sn on B in cubic BN", "what_changes": "the dopant's concentration, and with it the shape of its ordered array", "about": "These values are gathered from the members' own records, and the series may have further members that aren't given here. A pair of members is compared in the methods that have both. The methods disagree on it if two put it in opposite orders, each by more than any stated margin, and it's otherwise too close to tell if one is within that margin. Signs are counted likewise. A percentage is null where the mean size is within the margin. Agreement between methods doesn't show that they're right.", "quantities": [{"quantity": "free electrons for each dopant, with holes negative", "methods_and_checks": ["Plane-wave PAW calculations in VASP 6.6.1 (our patched build) of ordered supercells with the undoped lattice, on r²SCAN's structures (with rVV10 in a layered host), with no spin–orbit coupling. Our own script unfolds their bands onto the host's."], "members": [{"member": "1.56% of the B sites (1.3×10²¹ cm⁻³)", "HSE06": 1.0, "r²SCAN": 1.0, "TASK": 1.0, "LAK": 1.0}, {"member": "3.12% of the B sites (2.7×10²¹ cm⁻³)", "HSE06": 1.0, "r²SCAN": 1.0, "TASK": 1.0, "LAK": 1.0}, {"member": "6.25% of the B sites (5.3×10²¹ cm⁻³)", "note": "In HSE06, r²SCAN, TASK and LAK its effect on the Fermi level is uncertain. In TASK it mixes so much with the band that its mass is rough.", "HSE06": 1.0, "r²SCAN": 1.0, "TASK": 1.0, "LAK": 1.0}], "agreement": {"margin": 0.15, "all methods": {"on_each_member's_sign": {"agree": 3, "disagree": 0}, "on_each_pair's_order": {"agree": 0, "disagree": 0, "too_close_to_tell": 3}}, "r²SCAN against HSE06": {"on_each_member's_sign": {"agree": 3, "disagree": 0}, "on_each_pair's_order": {"agree": 0, "disagree": 0, "too_close_to_tell": 3}, "mean_difference": 0.0, "mean_absolute_difference_as_percent_of_the_mean_size": 0.0, "mean_absolute_difference_in_changes_between_members_as_percent_of_their_mean_size": null}, "TASK against HSE06": {"on_each_member's_sign": {"agree": 3, "disagree": 0}, "on_each_pair's_order": {"agree": 0, "disagree": 0, "too_close_to_tell": 3}, "mean_difference": 0.0, "mean_absolute_difference_as_percent_of_the_mean_size": 0.0, "mean_absolute_difference_in_changes_between_members_as_percent_of_their_mean_size": null}, "LAK against HSE06": {"on_each_member's_sign": {"agree": 3, "disagree": 0}, "on_each_pair's_order": {"agree": 0, "disagree": 0, "too_close_to_tell": 3}, "mean_difference": 0.0, "mean_absolute_difference_as_percent_of_the_mean_size": 0.0, "mean_absolute_difference_in_changes_between_members_as_percent_of_their_mean_size": null}}}, {"quantity": "the change in the gap between the host's band edges, at the undoped lattice, in eV", "methods_and_checks": ["Plane-wave PAW calculations in VASP 6.6.1 (our patched build) of ordered supercells with the undoped lattice, on r²SCAN's structures (with rVV10 in a layered host), with no spin–orbit coupling. Our own script unfolds their bands onto the host's. None of these functionals has the carriers' dynamical screening, which narrows a real doped crystal's gap, and only the hybrid has part of their exchange. The gap's narrowing by carriers missed our check: for Si in β-Ga₂O₃ and Zn in GaAs, HSE06 gave only about 12% of that inferred from measurements, and the meta-GGAs about 5%. For 11 isovalent dopants in tetrahedral hosts and In₂O₃, HSE06's change of gap, with the lattice free, always had the measured sign, and a median error of 0.02 eV, or 18% (15 to 34% in the meta-GGAs). It missed our check on the differences between one host's dopants. The array's shape matters. For 147 dopants in two shapes of cell, scaled to one concentration, r²SCAN's change of gap differed by a median of 0.012 eV (28% of it), and for one in ten by over 0.04 eV, or more than its own size. The edges are the host's own, at Γ and at X, and each is the mean of any states that the dopant splits, at one k-point of the cell. Its own states, a split-off one or another valley may lie further into the gap."], "members": [{"member": "1.56% of the B sites (1.3×10²¹ cm⁻³)", "HSE06": -0.144, "r²SCAN": -0.089, "TASK": -0.112, "LAK": -0.122}, {"member": "3.12% of the B sites (2.7×10²¹ cm⁻³)", "HSE06": -0.278, "r²SCAN": -0.183, "TASK": -0.228, "LAK": -0.249}, {"member": "6.25% of the B sites (5.3×10²¹ cm⁻³)", "note": "In HSE06, r²SCAN, TASK and LAK its effect on the Fermi level is uncertain. In TASK it mixes so much with the band that its mass is rough.", "HSE06": -0.471, "r²SCAN": -0.343, "TASK": -0.429, "LAK": -0.471}], "agreement": {"margin": 0.01, "all methods": {"on_each_member's_sign": {"agree": 3, "disagree": 0}, "on_each_pair's_order": {"agree": 3, "disagree": 0}}, "r²SCAN against HSE06": {"on_each_member's_sign": {"agree": 3, "disagree": 0}, "on_each_pair's_order": {"agree": 3, "disagree": 0}, "mean_difference": 0.0927, "mean_absolute_difference_as_percent_of_the_mean_size": 31.1, "mean_absolute_difference_in_changes_between_members_as_percent_of_their_mean_size": 22.3}, "TASK against HSE06": {"on_each_member's_sign": {"agree": 3, "disagree": 0}, "on_each_pair's_order": {"agree": 3, "disagree": 0}, "mean_difference": 0.0413, "mean_absolute_difference_as_percent_of_the_mean_size": 13.9, "mean_absolute_difference_in_changes_between_members_as_percent_of_their_mean_size": 5.5}, "LAK against HSE06": {"on_each_member's_sign": {"agree": 3, "disagree": 0}, "on_each_pair's_order": {"agree": 3, "disagree": 0}, "mean_difference": 0.017, "mean_absolute_difference_as_percent_of_the_mean_size": 5.7, "mean_absolute_difference_in_changes_between_members_as_percent_of_their_mean_size": 8.9}}}, {"quantity": "the change in the gap once the lattice is free, in eV", "methods_and_checks": ["Plane-wave PAW calculations in VASP 6.6.1 (our patched build) of ordered supercells with the undoped lattice, on r²SCAN's structures (with rVV10 in a layered host), with no spin–orbit coupling. Our own script unfolds their bands onto the host's. None of these functionals has the carriers' dynamical screening, which narrows a real doped crystal's gap, and only the hybrid has part of their exchange. The gap's narrowing by carriers missed our check: for Si in β-Ga₂O₃ and Zn in GaAs, HSE06 gave only about 12% of that inferred from measurements, and the meta-GGAs about 5%. For 11 isovalent dopants in tetrahedral hosts and In₂O₃, HSE06's change of gap, with the lattice free, always had the measured sign, and a median error of 0.02 eV, or 18% (15 to 34% in the meta-GGAs). It missed our check on the differences between one host's dopants. The array's shape matters. For 147 dopants in two shapes of cell, scaled to one concentration, r²SCAN's change of gap differed by a median of 0.012 eV (28% of it), and for one in ten by over 0.04 eV, or more than its own size. The edges are the host's own, at Γ and at X, and each is the mean of any states that the dopant splits, at one k-point of the cell. Its own states, a split-off one or another valley may lie further into the gap. To that is added the undoped host's change of gap, in r²SCAN, under the strain that would free the doped cell."], "members": [{"member": "1.56% of the B sites (1.3×10²¹ cm⁻³)", "HSE06": -0.173, "r²SCAN": -0.118, "TASK": -0.141, "LAK": -0.151}, {"member": "3.12% of the B sites (2.7×10²¹ cm⁻³)", "HSE06": -0.336, "r²SCAN": -0.242, "TASK": -0.287, "LAK": -0.307}, {"member": "6.25% of the B sites (5.3×10²¹ cm⁻³)", "note": "In HSE06, r²SCAN, TASK and LAK its effect on the Fermi level is uncertain. In TASK it mixes so much with the band that its mass is rough.", "HSE06": -0.588, "r²SCAN": -0.461, "TASK": -0.546, "LAK": -0.589}], "agreement": {"margin": 0.01, "all methods": {"on_each_member's_sign": {"agree": 3, "disagree": 0}, "on_each_pair's_order": {"agree": 3, "disagree": 0}}, "r²SCAN against HSE06": {"on_each_member's_sign": {"agree": 3, "disagree": 0}, "on_each_pair's_order": {"agree": 3, "disagree": 0}, "mean_difference": 0.092, "mean_absolute_difference_as_percent_of_the_mean_size": 25.2, "mean_absolute_difference_in_changes_between_members_as_percent_of_their_mean_size": 17.3}, "TASK against HSE06": {"on_each_member's_sign": {"agree": 3, "disagree": 0}, "on_each_pair's_order": {"agree": 3, "disagree": 0}, "mean_difference": 0.041, "mean_absolute_difference_as_percent_of_the_mean_size": 11.2, "mean_absolute_difference_in_changes_between_members_as_percent_of_their_mean_size": 4.1}, "LAK against HSE06": {"on_each_member's_sign": {"agree": 3, "disagree": 0}, "on_each_pair's_order": {"agree": 3, "disagree": 0}, "mean_difference": 0.0167, "mean_absolute_difference_as_percent_of_the_mean_size": 4.7, "mean_absolute_difference_in_changes_between_members_as_percent_of_their_mean_size": 7.2}}}, {"quantity": "the Fermi level's depth into the conduction band, in eV", "methods_and_checks": ["Plane-wave PAW calculations in VASP 6.6.1 (our patched build) of ordered supercells with the undoped lattice, on r²SCAN's structures (with rVV10 in a layered host), with no spin–orbit coupling. Our own script unfolds their bands onto the host's. The rise of the absorption edge, or of the Fermi level over the valence edge, missed our check: for 10 donors in oxides and GaN, HSE06's was always above the measured one, by a median of 0.24 eV, or 82%, and the meta-GGAs' by 0.23 to 0.29 eV. It had the right order in 39 of the 41 pairs of one lab's samples that differ by over 0.05 eV. Between two shapes of cell, for 120 donors and acceptors in r²SCAN, the dopant's effect on the Fermi level differed by a median of 0.006 eV (2% of its depth), and for one in ten by over 0.04 eV (9%). Its effect on the mass differed by under 4% of the mass for nine in ten."], "members": [{"member": "1.56% of the B sites (1.3×10²¹ cm⁻³)", "HSE06": 0.481, "r²SCAN": 0.454, "TASK": 0.481, "LAK": 0.44}, {"member": "3.12% of the B sites (2.7×10²¹ cm⁻³)", "HSE06": 0.736, "r²SCAN": 0.68, "TASK": 0.718, "LAK": 0.663}, {"member": "6.25% of the B sites (5.3×10²¹ cm⁻³)", "note": "In HSE06, r²SCAN, TASK and LAK its effect on the Fermi level is uncertain. In TASK it mixes so much with the band that its mass is rough.", "HSE06": 1.059, "r²SCAN": 0.972, "TASK": 1.022, "LAK": 0.953}], "agreement": {"margin": 0.03, "all methods": {"on_each_member's_sign": {"agree": 3, "disagree": 0}, "on_each_pair's_order": {"agree": 3, "disagree": 0}}, "r²SCAN against HSE06": {"on_each_member's_sign": {"agree": 3, "disagree": 0}, "on_each_pair's_order": {"agree": 3, "disagree": 0}, "mean_difference": -0.0567, "mean_absolute_difference_as_percent_of_the_mean_size": 7.5, "mean_absolute_difference_in_changes_between_members_as_percent_of_their_mean_size": 10.4}, "TASK against HSE06": {"on_each_member's_sign": {"agree": 3, "disagree": 0}, "on_each_pair's_order": {"agree": 3, "disagree": 0}, "mean_difference": -0.0183, "mean_absolute_difference_as_percent_of_the_mean_size": 2.4, "mean_absolute_difference_in_changes_between_members_as_percent_of_their_mean_size": 6.4}, "LAK against HSE06": {"on_each_member's_sign": {"agree": 3, "disagree": 0}, "on_each_pair's_order": {"agree": 3, "disagree": 0}, "mean_difference": -0.0733, "mean_absolute_difference_as_percent_of_the_mean_size": 9.7, "mean_absolute_difference_in_changes_between_members_as_percent_of_their_mean_size": 11.2}}}, {"quantity": "the electrons' optical mass, in free electron masses", "methods_and_checks": ["Plane-wave PAW calculations in VASP 6.6.1 (our patched build) of ordered supercells with the undoped lattice, on r²SCAN's structures (with rVV10 in a layered host), with no spin–orbit coupling. Our own script unfolds their bands onto the host's. The masses missed our check against measured plasma energies: for 10 pairs of host and dopant, HSE06's median error was 32%, and the meta-GGAs' 19 to 34%. In HSE06, Mo in In₂O₃ got no mass, and counts as a miss. P in Ge was within 1%, Sn in In₂O₃ about 10% too light, C in GaAs 45% too heavy, and Nb in SrTiO₃ 65% too light. Two labs' masses for Al in ZnO themselves differ by a factor of 1.8. Between two shapes of cell, for 120 donors and acceptors in r²SCAN, the dopant's effect on the Fermi level differed by a median of 0.006 eV (2% of its depth), and for one in ten by over 0.04 eV (9%). Its effect on the mass differed by under 4% of the mass for nine in ten."], "members": [{"member": "1.56% of the B sites (1.3×10²¹ cm⁻³)", "HSE06": 0.418, "r²SCAN": 0.439, "TASK": 0.418, "LAK": 0.45}, {"member": "3.12% of the B sites (2.7×10²¹ cm⁻³)", "HSE06": 0.45, "r²SCAN": 0.484, "TASK": 0.464, "LAK": 0.494}, {"member": "6.25% of the B sites (5.3×10²¹ cm⁻³)", "note": "In HSE06, r²SCAN, TASK and LAK its effect on the Fermi level is uncertain. In TASK it mixes so much with the band that its mass is rough.", "HSE06": 0.53, "r²SCAN": 0.588, "TASK": 0.57, "LAK": 0.588}], "agreement": {"margin": 0.04, "all methods": {"on_each_member's_sign": {"agree": 3, "disagree": 0}, "on_each_pair's_order": {"agree": 2, "disagree": 0, "too_close_to_tell": 1}}, "r²SCAN against HSE06": {"on_each_member's_sign": {"agree": 3, "disagree": 0}, "on_each_pair's_order": {"agree": 2, "disagree": 0, "too_close_to_tell": 1}, "mean_difference": 0.0377, "mean_absolute_difference_as_percent_of_the_mean_size": 8.1, "mean_absolute_difference_in_changes_between_members_as_percent_of_their_mean_size": 33.0}, "TASK against HSE06": {"on_each_member's_sign": {"agree": 3, "disagree": 0}, "on_each_pair's_order": {"agree": 2, "disagree": 0, "too_close_to_tell": 1}, "mean_difference": 0.018, "mean_absolute_difference_as_percent_of_the_mean_size": 3.9, "mean_absolute_difference_in_changes_between_members_as_percent_of_their_mean_size": 35.7}, "LAK against HSE06": {"on_each_member's_sign": {"agree": 3, "disagree": 0}, "on_each_pair's_order": {"agree": 2, "disagree": 0, "too_close_to_tell": 1}, "mean_difference": 0.0447, "mean_absolute_difference_as_percent_of_the_mean_size": 9.6, "mean_absolute_difference_in_changes_between_members_as_percent_of_their_mean_size": 23.2}}}, {"quantity": "the electrons' optical mass over that of the undoped host's rigid bands with as many, less one, in %", "methods_and_checks": ["Plane-wave PAW calculations in VASP 6.6.1 (our patched build) of ordered supercells with the undoped lattice, on r²SCAN's structures (with rVV10 in a layered host), with no spin–orbit coupling. Our own script unfolds their bands onto the host's. Between two shapes of cell, for 120 donors and acceptors in r²SCAN, the dopant's effect on the Fermi level differed by a median of 0.006 eV (2% of its depth), and for one in ten by over 0.04 eV (9%). Its effect on the mass differed by under 4% of the mass for nine in ten."], "members": [{"member": "1.56% of the B sites (1.3×10²¹ cm⁻³)", "HSE06": 3.0, "r²SCAN": 5.0, "TASK": 6.0, "LAK": 6.0}, {"member": "3.12% of the B sites (2.7×10²¹ cm⁻³)", "HSE06": 5.0, "r²SCAN": 10.0, "TASK": 11.0, "LAK": 10.0}, {"member": "6.25% of the B sites (5.3×10²¹ cm⁻³)", "note": "In HSE06, r²SCAN, TASK and LAK its effect on the Fermi level is uncertain. In TASK it mixes so much with the band that its mass is rough.", "HSE06": 13.0, "r²SCAN": 22.0, "TASK": 25.0, "LAK": 21.0}], "agreement": {"margin": 8.0, "all methods": {"on_each_member's_sign": {"agree": 1, "disagree": 0, "too_close_to_tell": 2}, "on_each_pair's_order": {"agree": 1, "disagree": 0, "too_close_to_tell": 2}}, "r²SCAN against HSE06": {"on_each_member's_sign": {"agree": 1, "disagree": 0, "too_close_to_tell": 2}, "on_each_pair's_order": {"agree": 1, "disagree": 0, "too_close_to_tell": 2}, "mean_difference": 5.33, "mean_absolute_difference_as_percent_of_the_mean_size": null, "mean_absolute_difference_in_changes_between_members_as_percent_of_their_mean_size": null}, "TASK against HSE06": {"on_each_member's_sign": {"agree": 1, "disagree": 0, "too_close_to_tell": 2}, "on_each_pair's_order": {"agree": 1, "disagree": 0, "too_close_to_tell": 2}, "mean_difference": 7.0, "mean_absolute_difference_as_percent_of_the_mean_size": null, "mean_absolute_difference_in_changes_between_members_as_percent_of_their_mean_size": null}, "LAK against HSE06": {"on_each_member's_sign": {"agree": 1, "disagree": 0, "too_close_to_tell": 2}, "on_each_pair's_order": {"agree": 1, "disagree": 0, "too_close_to_tell": 2}, "mean_difference": 5.33, "mean_absolute_difference_as_percent_of_the_mean_size": null, "mean_absolute_difference_in_changes_between_members_as_percent_of_their_mean_size": null}}}, {"quantity": "the lattice's mean linear strain over the dopants' density, in Å³", "methods_and_checks": ["r²SCAN in VASP 6.6.1 (our patched build): the stress of an ordered supercell, relaxed at the undoped lattice, over the host's stiffness. Against measured lattices, for 17 dopants in Si, Ge, diamond, GaAs, GaSb and two oxides, the median error in the strain over the dopants' density was 0.25 Å³, or 9%, with every sign right, which passed our check. In those oxides, Nb's in SrTiO₃ was 1% too large, and Sn's in In₂O₃ 37% too small. It has no layered host."], "members": [{"member": "1.56% of the B sites (1.3×10²¹ cm⁻³)", "r²SCAN": 5.57}, {"member": "3.12% of the B sites (2.7×10²¹ cm⁻³)", "r²SCAN": 5.59}, {"member": "6.25% of the B sites (5.3×10²¹ cm⁻³)", "note": "In HSE06, r²SCAN, TASK and LAK its effect on the Fermi level is uncertain. In TASK it mixes so much with the band that its mass is rough.", "r²SCAN": 5.64}]}]}